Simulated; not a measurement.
{"film": "amorphous In–Hf–Zn oxide (In:Hf:Zn = 3:1:2)", "defect": "one added H", "series": "Added H atoms in amorphous In–Hf–Zn oxide (In:Hf:Zn = 3:1:2), from site to site", "method": "Plane-wave PAW DFT in our DFT code, at the one k-point (¼, ¼, ¼) and at the film's own fixed lattice. r²SCAN found the structures, with the middle of a smooth cutoff at 330 eV in the searches and then at 540 eV. HSE06, DD-PBE0 and HISS are single points at those structures, at 510 eV. DD-PBE0 has 1/ε∞ = 0.251 of exact exchange, by the film's calculated ε∞, and HISS is a double range-separated hybrid. An even number of electrons was relaxed without spin, and then tested for a lower magnetic state in r²SCAN, but in the hybrids only at saddles with a narrow gap. \"HSE06, relaxed\" is no single point, but has each structure converged again in HSE06. At each charge DFT relaxed starting structures about the site, and for a full shell that stayed there a learned potential proposed more. The lowest form at the site was taken, which needn't be the lowest in the cell. Where hops were searched, it then settled, step by step, into any lower minimum that it reaches with its electrons kept, either over less than 0.2 eV or, if that minimum is no hop away, by a way no higher than its lowest hop. Values are for the settled form unless they say otherwise. H was searched throughout one sphere, of radius 3.5 Å about an O, so its forms lie at different places. At +1 it's a hydroxyl. At −1 it was searched as H⁻ on metal, and separately as a hydroxyl beside two electrons that metals trap within 4.2 Å of the H, and a level takes the lower of those in each method unless it says otherwise. That second search mostly began by drawing two metals together as the O between them made way, or by making room for a lone pair on any Sn, Sb or Ge. It had no learned potential, hops or settling, so how fast its form arises is unknown, and charge 0 wasn't started from it. A hop moves an O or H by over 1.5 Å to another site, or changes what an H is bonded to. It keeps any trapped electrons at every minimum and saddle on its way, and in r²SCAN has a barrier back of at least 0.15 eV. Its barrier is r²SCAN's highest saddle over the start, with no zero-point energy or correction for images. Where it has several, those within 0.1 eV of that one were tested too, and some lower ones, as where its prefactor is large. Its rate adds the waiting time over any of them that lengthens the wait by a quarter or more in some method. An untested one may still be the slowest. A rate is along that one way, and counts no time in any minimum but the start. A hop's end may fall further. A single hop may be undone, so these aren't the activation energies of diffusion. Climbing-image nudged elastic bands (NEBs) ran towards the likeliest neighbouring minima. A saddle was sought at each hump, and any that converged was relaxed down both sides, until saddles, or NEBs with no hump, joined the two ends, or a few rounds had run. The lowest hops found are given, with each sort of end in turn. Rates are from harmonic transition-state theory with quantum modes and no thermal expansion, times Skodje and Truhlar's tunnelling factor for a parabolic barrier. A prefactor is one saddle's rate divided by exp(−barrier/kT), so it includes the zero-point energy, which the barrier leaves out. Every method's rate has r²SCAN's prefactor, in which any other mode within 15 cm⁻¹ of zero counts as 15. The modes are the whole cell's, at the lower cutoff. Structures and charges are r²SCAN's. A metal counts as bonded to O and to H within 2.65 and 2.45 Å for In, 2.75 and 2.45 Å for Hf and 2.5 and 2.25 Å for Zn. A bond to O is broken or made if it passes that by 0.15 Å on both sides. Coordinates are in Å from the O, the vacant site, the H or the middle of two H.", "film's_making": "The film is modelled by 6 cubic and periodic cells of 145 atoms, with no surface and no hydrogen of their own. They're fully oxidised (In at +3, Hf at +4, Zn at +2), so no cation dopes them, and they have no carriers. A learned potential cooled each from a melt, at 30 K/ps from 1,900 to 700 K, at no pressure. Its cations began mixed at random, and cells so small can't show whether they would separate. 1 more of this film's cells was dropped for beginning to crystallise. r²SCAN relaxed the cells to zero pressure, though a cube keeps a shear stress, mostly of 1 to 2 GPa, and aged them: it put a vacancy (neutral, and +2) or a proton at each O, or a hydride beside each metal atom, relaxed, undid that and relaxed again, and kept forms that were over 0.04 eV lower with no O–O or metal–metal bond. A wider search can still find lower ones. A sputtered or ALD film isn't made so, and its structure may differ.", "known_errors": "A random sample of defects was repeated, across some tens of amorphous oxides of In or Sn with various other cations. At the same structures, 55 r²SCAN barriers differed in VASP by 0.04 eV (root mean square; 5% of their mean). Against the RPA at the same structures, 227 barriers differed by 14% of their mean in r²SCAN, 8% in HSE06, 7% in DD-PBE0 and 18% in HISS (root mean squares). On average r²SCAN's were 7% lower, and HISS's 7% higher. The following tests are of the same methods in amorphous In–Ga–Zn oxides, and not in this film. At 34 sites r²SCAN's search was repeated with twice the effort and another seed. Of their 50 lowest barriers, 37 stayed within 0.05 eV. The rest moved by a median of 24%, and three several-fold, mostly as the defect began in another form. At the full cutoff and with opposite finite differences, 12 hops' r²SCAN prefactors moved by 0.08 of a decade (root mean square; 20%), but the harmonic approximation itself wasn't tested. Converged again in cells eight times as large, in r²SCAN at the lower cutoff, 61 barriers moved by 0.10 eV (root mean square; 12% of their mean), and most where the defect rearranges the film widely. Nine more had saddles whose filled level lay over r²SCAN's conduction edge or within 0.3 eV of it, and at least four of those ionised. Even with their electrons kept at the defect, the nine fell by 25% on average (17% in HSE06 at those structures), and two by over 75%. ", "lab_check": "Nothing that this method gives for defects in this film has been checked against measurements. Against six measured amorphous oxides with Sn or Mg, HSE06's gaps were on average 31% too narrow, and HISS's and DD-PBE0's 12 and 15% off (root mean squares). What follows is of the same method in oxides of In, Ga and Zn alone. We found no measurement of single hops in a film, or of H⁻'s, so only H⁺'s long-range diffusion was tested. For H⁺ in crystalline In₂O₃, HSE06's diffusivity at 450 °C was 6 times the measured one, within our bar of 30 times, but its activation energy was 44% (0.21 eV) too high, which misses our bar of 25%. In amorphous InGaZnO₄, HSE06's diffusivity (a geometric mean of eight cells) was off from four measured ones by a factor of 12 (from the logarithms' root mean square), within the bar of 30, being about 12 times too low at 100 °C and 19 times too high at 400. Its activation energy was 54% (0.44 eV) over the slope through those four, which misses the bar of 25%, and the other methods' were 46 to 68% over. The search was widened after the first comparison, in which HSE06 had a factor of 14 and 61%. The four are from one study, by way of a later paper's figure, of films rich in H whose ratio we took to be 1:1:1, and don't lie on one line: deuterium's slope up to 200 °C is 0.89 eV, and H's from 300 °C is 1.29. In crystalline ZnO, where we set no bar as measured slopes disagree, HSE06's diffusivity at 300 °C was about 85 times two measured ones, which traps may lower. Models of films' anneals and transistors' drift that were built on like calculations have missed their tests against measurements.", "cell": {"atoms": "In30 Hf10 Zn20 O85", "side_Å": 12.2, "film's_density_g/cm³": 7.16}, "site": "cell 1, site 124, an O that was chosen at random, apart from its cell's others", "charges": [{"charge": "+1", "start": {"hydrogen_is": "a hydroxyl", "hydrogen": [{"nearest_O_Å": 0.983, "next_O_Å": 1.71, "between_those_O_Å": 2.41, "nearest_O's_metals": "In at 2.13 Å (6 O), Hf at 2.32 Å (7 O), In at 2.54 Å (6 O)", "Bader_charge_e": 0.61}]}, "search": "35 relaxations at neighbouring places, 60 NEBs and 68 saddles", "hops": [{"hop": "the proton moves to another O", "saddles_on_the_way": 2, "at_the_highest": "a rearrangement on the way", "H_moves_Å": [1.46], "film's_change": {"furthest_move": "O by 2.11 Å", "move_over_0.5_Å": "3 O, 2 In and 3 Zn", "bonds_broken": "6 In–O, 1 Hf–O and 3 Zn–O", "bonds_made": "2 In–O and 4 Zn–O"}, "saddle": {"its_unstable_mode_moves_most": "Zn", "hydrogen": [{"nearest_O_Å": 0.97, "next_O_Å": 2.19, "between_those_O_Å": 2.66, "nearest_O's_metals": "In at 2.19 Å (6 O), Hf at 2.37 Å (7 O), In at 2.55 Å (6 O)", "Bader_charge_e": 0.58}], "moving_O's_metals": "Zn at 1.98 Å (4 O), In at 2.08 Å (6 O), Hf at 2.35 Å (7 O), Zn at 2.43 Å (4 O)", "atoms_within_3.5_Å_of_the_moving_O_xyz": "O 0.00 0.00 0.00; Zn 0.78 -1.67 -0.71; In -2.08 -0.08 0.11; Hf 1.39 1.22 -1.45; Zn 1.14 0.62 2.05; O 1.65 1.76 0.57; O 0.79 -0.47 -2.45; O -1.91 2.13 0.20; Zn -0.06 2.76 0.82; O 2.29 -1.82 0.47; O -0.13 2.57 -1.88; In -1.10 -0.77 -3.08; O -2.43 -2.12 0.94; O -0.32 -3.31 -0.60; O -2.53 0.28 2.22; O -2.61 -1.33 -1.78; O -0.17 2.04 2.76; Zn -1.68 -1.39 2.73", "imaginary_wavenumber_cm⁻¹": 84}, "end": {"hydrogen_is": "a hydroxyl", "hydrogen": [{"nearest_O_Å": 0.982, "next_O_Å": 2.08, "between_those_O_Å": 3.04, "nearest_O's_metals": "Hf at 2.15 Å (6 O), In at 2.21 Å (5 O)", "Bader_charge_e": 0.63}]}, "end_over_the_start_eV": {"r²SCAN": 0.66, "HSE06": 0.46, "DD-PBE0": 0.46, "HISS": 0.21, "HSE06, relaxed": 0.44}, "barrier_eV": {"r²SCAN": 0.95, "HSE06": 0.88, "DD-PBE0": 0.89, "HISS": 0.86, "HSE06, relaxed": 0.86}, "barrier's_range_across_methods": {"eV": 0.09, "percent_of_their_mean": 10}, "zero-point_change_eV": 0.03, "rates": {"100 °C": {"prefactor_THz": 2.8, "log10_of_the_rate_per_second": {"r²SCAN": -0.4, "HSE06": 0.5, "DD-PBE0": 0.4, "HISS": 0.8, "HSE06, relaxed": 0.8}, "range_in_decades": 1.2, "H's_rate_over_D's": 0.9}, "250 °C": {"prefactor_THz": 3.5, "log10_of_the_rate_per_second": {"r²SCAN": 3.4, "HSE06": 4.1, "DD-PBE0": 4.0, "HISS": 4.2, "HSE06, relaxed": 4.2}, "range_in_decades": 0.9, "H's_rate_over_D's": 0.9}, "400 °C": {"prefactor_THz": 3.9, "log10_of_the_rate_per_second": {"r²SCAN": 5.5, "HSE06": 6.0, "DD-PBE0": 5.9, "HISS": 6.1, "HSE06, relaxed": 6.1}, "range_in_decades": 0.7, "H's_rate_over_D's": 0.9}}}, {"hop": "the proton moves to another O", "saddles_on_the_way": 2, "H_moves_Å": [1.8], "film's_change": {"furthest_move": "O by 2.13 Å", "move_over_0.5_Å": "4 O, 1 In and 2 Zn", "bonds_broken": "4 In–O, 1 Hf–O and 3 Zn–O", "bonds_made": "1 In–O and 4 Zn–O"}, "saddle": {"its_unstable_mode_moves_most": "H", "hydrogen": [{"nearest_O_Å": 1.224, "next_O_Å": 1.26, "between_those_O_Å": 2.43, "nearest_O's_metals": "Hf at 2.07 Å (6 O), In at 2.17 Å (6 O)", "Bader_charge_e": 0.61}], "atoms_within_3.5_Å_of_the_moving_H_xyz": "H 0.00 0.00 0.00; O 0.49 0.16 1.11; O -0.16 0.21 -1.23; In 1.15 1.97 0.11; In 1.66 -0.91 -1.70; O 0.52 -2.51 -0.74; Zn -2.12 1.66 0.78; O -2.83 0.39 -0.41; O 2.34 1.15 -1.47; Hf -1.97 0.62 -2.23; O -0.67 2.89 0.82; Hf 0.23 0.07 3.16", "imaginary_wavenumber_cm⁻¹": 1204}, "end": {"hydrogen_is": "a hydroxyl", "hydrogen": [{"nearest_O_Å": 0.971, "next_O_Å": 2.37, "between_those_O_Å": 2.74, "nearest_O's_metals": "Hf at 2.24 Å (6 O), In at 2.27 Å (6 O), In at 2.50 Å (6 O)", "Bader_charge_e": 0.59}]}, "end_over_the_start_eV": {"r²SCAN": 0.44, "HSE06": 0.29, "DD-PBE0": 0.29, "HISS": 0.11, "HSE06, relaxed": 0.28}, "barrier_eV": {"r²SCAN": 0.96, "HSE06": 0.79, "DD-PBE0": 0.81, "HISS": 0.7, "HSE06, relaxed": 0.78}, "barrier's_range_across_methods": {"eV": 0.26, "percent_of_their_mean": 32}, "zero-point_change_eV": -0.06, "other_saddles_that_slow_it": [{"over_r²SCAN's_highest_eV": {"r²SCAN": 0.0, "HSE06": 0.09, "DD-PBE0": 0.08, "HISS": 0.16}, "imaginary_wavenumber_cm⁻¹": 84, "zero-point_change_eV": 0.03, "prefactor_THz": {"100 °C": 2.8, "250 °C": 3.5, "400 °C": 3.9}}], "rates": {"100 °C": {"prefactor_THz": 50.0, "log10_of_the_rate_per_second": {"r²SCAN": -0.4, "HSE06": 0.5, "DD-PBE0": 0.4, "HISS": 0.8, "HSE06, relaxed": 0.6}, "range_in_decades": 1.2, "H's_rate_over_D's": 1.3}, "250 °C": {"prefactor_THz": 13.0, "log10_of_the_rate_per_second": {"r²SCAN": 3.3, "HSE06": 4.0, "DD-PBE0": 4.0, "HISS": 4.2, "HSE06, relaxed": 4.1}, "range_in_decades": 1.0, "H's_rate_over_D's": 1.5}, "400 °C": {"prefactor_THz": 7.0, "log10_of_the_rate_per_second": {"r²SCAN": 5.3, "HSE06": 5.9, "DD-PBE0": 5.9, "HISS": 6.1, "HSE06, relaxed": 6.0}, "range_in_decades": 0.9, "H's_rate_over_D's": 1.5}}, "notes": ["Its rates, and H's over D's (in r²SCAN), count the other saddle given too, while the barrier and the prefactor beside them are those of r²SCAN's highest alone. A height over it is from single points at both saddles, as the search left them, with spin tested only at a narrow gap. Relaxed HSE06 takes HSE06's."]}, {"hop": "the proton moves to another O", "saddles_on_the_way": 4, "at_the_highest": "H turns on its O", "H_moves_Å": [3.65], "film's_change": {"furthest_move": "O by 2.09 Å", "move_over_0.5_Å": "5 O, 1 In and 4 Zn", "bonds_broken": "3 In–O, 1 Hf–O and 5 Zn–O", "bonds_made": "1 In–O and 6 Zn–O"}, "saddle": {"its_unstable_mode_moves_most": "H", "hydrogen": [{"nearest_O_Å": 0.968, "next_O_Å": 2.09, "between_those_O_Å": 2.81, "nearest_O's_metals": "Zn at 2.05 Å (5 O), Zn at 2.17 Å (5 O), In at 2.18 Å (6 O), Zn at 2.24 Å (4 O)", "Bader_charge_e": 0.58}], "atoms_within_3.5_Å_of_the_moving_H_xyz": "H 0.00 0.00 0.00; O 0.90 -0.25 0.25; O -0.91 1.88 0.01; O -1.73 -1.22 0.12; Zn 0.19 1.40 1.59; Zn 1.51 -0.52 -1.69; In -1.96 0.42 -1.21; O -0.25 -0.22 -2.48; In 0.52 -2.34 0.77; O -1.34 0.57 2.42; O 0.74 -2.56 -1.26; Zn 2.96 -0.16 0.92; O 2.10 1.76 1.51; Hf -2.38 -1.31 2.02", "imaginary_wavenumber_cm⁻¹": 311}, "end": {"hydrogen_is": "a hydroxyl", "hydrogen": [{"nearest_O_Å": 1.003, "next_O_Å": 1.56, "between_those_O_Å": 2.56, "nearest_O's_metals": "Zn at 1.93 Å (5 O), Zn at 2.02 Å (5 O), In at 2.19 Å (6 O)", "Bader_charge_e": 0.62}]}, "end_over_the_start_eV": {"r²SCAN": 0.83, "HSE06": 0.7, "DD-PBE0": 0.72, "HISS": 0.59, "HSE06, relaxed": 0.69}, "barrier_eV": {"r²SCAN": 1.1, "HSE06": 0.97, "DD-PBE0": 0.98, "HISS": 0.85, "HSE06, relaxed": 0.96}, "barrier's_range_across_methods": {"eV": 0.25, "percent_of_their_mean": 26}, "zero-point_change_eV": 0.02, "other_saddles_that_slow_it": [{"over_r²SCAN's_highest_eV": {"r²SCAN": -0.15, "HSE06": -0.09, "DD-PBE0": -0.09, "HISS": 0.01}, "imaginary_wavenumber_cm⁻¹": 84, "zero-point_change_eV": 0.03, "prefactor_THz": {"100 °C": 2.8, "250 °C": 3.5, "400 °C": 3.9}}], "rates": {"100 °C": {"prefactor_THz": 2.5, "log10_of_the_rate_per_second": {"r²SCAN": -2.5, "HSE06": -0.7, "DD-PBE0": -0.8, "HISS": 0.6, "HSE06, relaxed": -0.6}, "range_in_decades": 3.0, "H's_rate_over_D's": 1.3}, "250 °C": {"prefactor_THz": 2.9, "log10_of_the_rate_per_second": {"r²SCAN": 1.8, "HSE06": 3.1, "DD-PBE0": 3.0, "HISS": 4.0, "HSE06, relaxed": 3.1}, "range_in_decades": 2.1, "H's_rate_over_D's": 1.2}, "400 °C": {"prefactor_THz": 3.1, "log10_of_the_rate_per_second": {"r²SCAN": 4.2, "HSE06": 5.2, "DD-PBE0": 5.1, "HISS": 5.8, "HSE06, relaxed": 5.2}, "range_in_decades": 1.6, "H's_rate_over_D's": 1.2}}, "notes": ["Its rates, and H's over D's (in r²SCAN), count the other saddle given too, while the barrier and the prefactor beside them are those of r²SCAN's highest alone. A height over it is from single points at both saddles, as the search left them, with spin tested only at a narrow gap. Relaxed HSE06 takes HSE06's."]}]}, {"charge": "−1", "start": {"hydrogen_is": "H on metal", "hydrogen": [{"nearest_O_Å": 2.507, "its_metals": "In at 1.79 Å (4 O), In at 1.90 Å (5 O)", "Bader_charge_e": -0.42}]}, "search": "22 relaxations at neighbouring places, 19 NEBs and 26 saddles", "hops": [{"hop": "from H on metal to a hydroxyl", "saddles_on_the_way": 1, "H_moves_Å": [1.28], "film's_change": {"furthest_move": "In by 0.37 Å"}, "saddle": {"its_unstable_mode_moves_most": "H", "hydrogen": [{"nearest_O_Å": 1.39, "next_O_Å": 2.65, "between_those_O_Å": 3.17, "nearest_O's_metals": "In at 2.11 Å (6 O), In at 2.17 Å (6 O), Hf at 2.18 Å (6 O)", "its_metals": "In at 1.97 Å (4 O), In at 2.21 Å (5 O)", "Bader_charge_e": -0.02}], "atoms_within_3.5_Å_of_the_moving_H_xyz": "H 0.00 0.00 0.00; O -0.67 -0.77 -0.94; In -0.61 1.49 1.13; In 2.10 0.27 0.64; O 1.36 -1.94 1.19; O -2.48 0.49 0.79; O 2.23 -0.19 -1.56; In -0.06 -2.74 -0.28; O -1.33 2.20 -1.07; In 0.41 -0.47 -2.73; Hf -2.46 0.40 -1.38; O 2.05 2.42 0.57; O -0.63 1.00 3.27; O 1.25 -2.58 -2.00", "imaginary_wavenumber_cm⁻¹": 1199}, "end": {"hydrogen_is": "a hydroxyl", "hydrogen": [{"nearest_O_Å": 0.995, "next_O_Å": 2.6, "between_those_O_Å": 2.81, "nearest_O's_metals": "In at 2.17 Å (6 O), In at 2.20 Å (6 O), Hf at 2.26 Å (6 O)", "Bader_charge_e": 0.5}], "trapped_electrons": {"of_the_highest_filled_level": "In with 3 O has 20% (and gains 0.71 e), In with 5 O has 11% (and gains 0.32 e)", "closest_of_those_metals": "In–In at 2.89 Å, against 3.53 in the perfect film"}}, "end_over_the_start_eV": {"r²SCAN": 0.31, "HSE06": 0.25, "DD-PBE0": 0.26, "HISS": 0.45}, "barrier_eV": {"r²SCAN": 0.78, "HSE06": 0.81, "DD-PBE0": 0.82, "HISS": 1.02, "HSE06, relaxed": 0.82}, "barrier's_range_across_methods": {"eV": 0.24, "percent_of_their_mean": 29}, "zero-point_change_eV": -0.08, "rates": {"100 °C": {"prefactor_THz": 240.0, "log10_of_the_rate_per_second": {"r²SCAN": 3.9, "HSE06": 3.5, "DD-PBE0": 3.3, "HISS": 0.6, "HSE06, relaxed": 3.4}, "range_in_decades": 3.3, "H's_rate_over_D's": 3.7}, "250 °C": {"prefactor_THz": 82.0, "log10_of_the_rate_per_second": {"r²SCAN": 6.4, "HSE06": 6.1, "DD-PBE0": 6.0, "HISS": 4.1, "HSE06, relaxed": 6.1}, "range_in_decades": 2.3, "H's_rate_over_D's": 2.2}, "400 °C": {"prefactor_THz": 54.0, "log10_of_the_rate_per_second": {"r²SCAN": 7.9, "HSE06": 7.7, "DD-PBE0": 7.6, "HISS": 6.1, "HSE06, relaxed": 7.6}, "range_in_decades": 1.8, "H's_rate_over_D's": 1.8}}, "notes": ["At the end, relaxing in HSE06 led to another structure, with a move of 0.7 Å, so that has no value."]}, {"hop": "H moves among the metals", "saddles_on_the_way": 1, "H_moves_Å": [1.88], "film's_change": {"furthest_move": "O by 0.80 Å", "move_over_0.5_Å": "2 O and 1 Zn", "bonds_broken": "1 Hf–O and 2 Zn–O", "bonds_made": "1 In–O, 1 Hf–O and 2 Zn–O"}, "saddle": {"its_unstable_mode_moves_most": "H", "hydrogen": [{"nearest_O_Å": 2.283, "its_metals": "Zn at 1.85 Å (4 O), In at 2.16 Å (5 O), In at 2.41 Å (5 O)", "Bader_charge_e": -0.45}], "atoms_within_3.5_Å_of_the_moving_H_xyz": "H 0.00 0.00 0.00; Zn 0.47 -1.47 1.02; In 1.78 0.46 -1.15; O -1.10 1.50 1.32; O 1.14 -1.80 -0.98; In -1.10 1.99 -0.81; Zn 0.79 1.48 1.91; O 2.33 1.11 0.77; O 1.06 2.46 -1.35; O -2.85 0.83 -1.08; O -1.19 -0.53 -2.92; O -0.10 -1.34 3.05; In -0.51 -2.43 -2.23; Zn -3.41 -0.15 0.59; O 2.47 -1.82 1.65", "imaginary_wavenumber_cm⁻¹": 317}, "end": {"hydrogen_is": "H on metal", "hydrogen": [{"nearest_O_Å": 2.356, "its_metals": "Zn at 1.56 Å (3 O)", "Bader_charge_e": -0.4}]}, "end_over_the_start_eV": {"r²SCAN": 0.81, "HSE06": 0.86, "DD-PBE0": 0.87, "HISS": 1.01, "HSE06, relaxed": 0.86}, "barrier_eV": {"r²SCAN": 1.05, "HSE06": 1.14, "DD-PBE0": 1.15, "HISS": 1.39, "HSE06, relaxed": 1.11}, "barrier's_range_across_methods": {"eV": 0.34, "percent_of_their_mean": 29}, "zero-point_change_eV": -0.12, "rates": {"100 °C": {"prefactor_THz": 1000.0, "log10_of_the_rate_per_second": {"r²SCAN": 0.8, "HSE06": -0.4, "DD-PBE0": -0.5, "HISS": -3.8, "HSE06, relaxed": 0.0}, "range_in_decades": 4.5, "H's_rate_over_D's": 1.9}, "250 °C": {"prefactor_THz": 520.0, "log10_of_the_rate_per_second": {"r²SCAN": 4.6, "HSE06": 3.7, "DD-PBE0": 3.7, "HISS": 1.3, "HSE06, relaxed": 4.0}, "range_in_decades": 3.2, "H's_rate_over_D's": 1.6}, "400 °C": {"prefactor_THz": 380.0, "log10_of_the_rate_per_second": {"r²SCAN": 6.7, "HSE06": 6.0, "DD-PBE0": 6.0, "HISS": 4.2, "HSE06, relaxed": 6.2}, "range_in_decades": 2.5, "H's_rate_over_D's": 1.4}}}]}], "note_on_the_runs": "A run of rough relaxations has up to four, with the time of all and the steps of the longest.", "run_times": ["rough r²SCAN relaxations of a search, in our DFT code, 16 runs (146 atoms): 152 to 1,004 s each on 4 vCPUs (AMD EPYC, Intel Xeon).", "rough r²SCAN bands, with their saddles and descents, in our DFT code, 79 runs (146 atoms): 218 to 5,127 s each on 4 vCPUs (AMD EPYC, AMD EPYC 9755, Intel Xeon).", "r²SCAN saddle search and single point, in our DFT code, 5 runs (146 atoms): 273 to 448 s each on 8 vCPUs (AMD EPYC, AMD EPYC 9755, Intel Xeon).", "single points in HSE06, DD-PBE0, HISS, with the search for lower states, in our DFT code, 10 runs (146 atoms): 43 to 57 s each on one H100.", "HSE06 saddle search and single point, in our DFT code, 5 runs (146 atoms): 28 to 45 s each on one H100.", "r²SCAN relaxation and single point, in our DFT code, 5 runs (146 atoms): 269 to 670 s each on 8 vCPUs (AMD EPYC, AMD EPYC 9755, Intel Xeon).", "HSE06 relaxation and single point, in our DFT code, 5 runs (146 atoms): 28 to 47 s each on one H100.", "the whole cell's rough r²SCAN force constants, by finite differences, in our DFT code, 10 runs (146 atoms): 134 to 170 s each on one H100.", "single points in r²SCAN, HSE06, DD-PBE0, HISS, with the search for lower states, in our DFT code, 6 runs (146 atoms): 45 to 77 s each on one H100."]}